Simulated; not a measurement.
{"material": "P4₂/mnm MoO₂(001) on Fm-3m LaH₂(111)", "family": "joints between two conductors", "design": {"substrate": "LaH2", "film": "MoO2 P4_2/mnm", "fit": 1}, "method": "One abrupt interface between two stoichiometric slabs in vacuum, at 0 K, with the film strained to the substrate. Indices are on the axes of each space group's standard setting. Each crystal was relaxed beforehand in r²SCAN+rVV10 in VASP. The learned potential PET-MAD ranked its faces and endings, and with D3 chose the arrangement, and but for magnetic metals and some other magnets set the film's thinning and inner displacements and each slab's far face, which DFT holds as they are. r²SCAN+rVV10 in our DFT code (PAW, 480 eV, dipole correction) relaxed up to 6 Å on each side of the interface, and the same atoms of each slab alone, for up to three pairs of endings. The values are those of the pair with the highest work of separation less the cost of its two cuts, which is the potential's less what the bare slabs gain in DFT.", "check_against_measurements": {"summary": "The works were compared with published values for 30 pairs. The 6 pairs of solid elements, whose values rest on estimated surface energies, were 0.27 J/m² off (root mean square), but the 24 of a metal on a carbide, nitride or boride, mostly measured as liquid drops and then raised by 28% (the median by which the solid metals' calculated surface energies exceed their liquids' measured surface tensions), were 1.3 J/m² too high on average, and their differences hardly beat predicting none (1.15 against 1.26 J/m²). The work functions of 41 faces, nearly all of elements, were 0.31 eV off, and 0.11 eV too low on average. Works between other compounds, and the distance, are unchecked. About a fifth of the library was added after this comparison: most of its magnets, ordered alloys and semimetals, every crystal of over 24 atoms, and those with Pr, Nd or a noble gas.", "properties": {"work of separation": {"bar": "missed, with an error in a change of 1.18 J/m², against a bar of 0.45 and 1.44 for predicting no change", "least_change_taken_as_resolved": "1.45 J/m²"}, "contact potential": {"bar": "missed, with an error in a change of 0.41 eV, against a bar of 0.30 and 0.82 for predicting no change", "least_change_taken_as_resolved": "0.45 eV"}}}, "warnings": ["MoO₂ is taken to have no magnetic order, and so has no spin here, whether or not r²SCAN would give it a moment.", "Nothing tests how far the two crystals would react in time, or whether this interface could be grown. Other faces, endings or oxygen contents can give very different values."], "caution": "Some of these results are doubtful; see the notes after them.", "substrate": {"formula": "LaH2", "space_group": "Fm-3m", "lattice_lengths_A": [5.651, 5.651, 5.651], "face": "(111)", "cells_in_the_ending": 1, "outer_planes_before_relaxing": "H, La at 0.8 Å, H at 1.6 Å", "on_the_relaxed_bare_face": "each element's outermost atom lies at a depth of 0.0 Å for H and 0.9 Å for La", "bare_work_function_eV": 2.58}, "film": {"formula": "MoO2", "space_group": "P4_2/mnm", "lattice_lengths_A": [4.912, 4.912, 2.706], "face": "(001)", "cells_in_the_ending": 1, "outer_planes_before_relaxing": "MoO₂, MoO₂ at 1.4 Å, MoO₂ at 2.7 Å", "on_the_relaxed_bare_face": "each element's outermost atom lies at a depth of 0.0 Å for O and 0.1 Å for Mo", "note": "The lattice lengths are the unstrained crystal's, and the bare levels the strained film's.", "bare_work_function_eV": 3.97}, "fit": "3 cells of MoO₂(001) on 5 of LaH₂(111), with [110] along [1-21], in 69.1 Å² and 141 atoms; the film is strained by −0.4% and −4.1% in the plane and +2.8% along its normal", "values": {"work_of_separation_J_per_m2": 2.52, "shortest_distance_across_A": 1.8, "contact_potential_eV": 1.39}, "standard_errors": {}, "definitions": {"work_of_separation_J_per_m2": "The energy to part the interface into two relaxed slabs, with the film still strained.", "shortest_distance_across_A": "The shortest distance between an atom of the substrate and one of the film.", "contact_potential_eV": "The film's work function less the substrate's, on the bare faces that join."}, "search": ["the learned potential PET-MAD, with D3's dispersion, relaxed 32 placings, and has a work of separation of 2.37 J/m² for this one", "LaH₂ ends, before relaxing and in one cell of its face, in H, La at 0.8 Å, H at 1.6 Å", "MoO₂ ends, before relaxing and in one cell of its face, in MoO₂, MoO₂ at 1.4 Å, MoO₂ at 2.7 Å"], "other_endings": [], "bonding": "shortest distance across 1.80 Å (Mo–H, the film's atom first); contacts within 1.17 times their covalent radii and 0.7 Å of both atoms' shortest: Mo–H 5.8 per nm² at 1.80–1.96 Å, O–La 11.6 per nm² at 2.32–2.83 Å", "structure": {"cell_A": [[0.0, 6.921, 0.0], [-9.989, -3.46, 0.0], [0.0, 0.0, 38.4]], "symbols": "H La H H La H H La H H La H H La H H La H H La H H La H H La H H La H H La H H La H H La H H La H H La H H La H H La H H La H H La H H La H Mo O O Mo O O Mo O O Mo O O Mo O O Mo O O Mo O O Mo O O Mo O O Mo O O Mo O O Mo O O Mo O O Mo O O Mo O O Mo O O Mo O O Mo O O Mo O O Mo O O Mo O O Mo O O Mo O O Mo O O Mo O O Mo O O Mo O O", "substrate_atoms": 60, "positions_from_the_learned_potential_A": [[-8.0, 2.31, 7.24], [-7.99, -0.0, 8.14], [-6.0, 1.15, 8.86], [-7.99, 0.0, 10.48], [-5.99, 1.15, 11.33], [-7.99, 2.31, 12.15], [-5.99, 1.15, 13.78], [-8.0, 2.31, 14.57], [-7.98, 0.02, 15.43], [-8.05, 2.41, 16.99], [-7.97, 0.19, 18.0], [-5.4, 1.16, 18.71], [-4.0, 2.31, 7.24], [-4.0, -0.0, 8.14], [-2.01, 1.15, 8.86], [-4.0, 0.0, 10.48], [-2.0, 1.15, 11.33], [-4.0, 2.31, 12.15], [-2.0, 1.15, 13.78], [-3.99, 2.35, 14.64], [-4.0, -0.02, 15.22], [-3.99, 2.0, 16.97], [-3.98, -0.32, 17.66], [-2.61, 1.19, 18.72], [-6.0, -1.15, 7.24], [-5.99, 3.46, 8.14], [-4.01, 4.61, 8.86], [-5.99, 3.46, 10.48], [-3.99, 4.61, 11.33], [-5.99, -1.15, 12.15], [-4.0, 4.61, 13.78], [-6.03, -1.17, 14.57], [-6.05, 3.43, 15.41], [-6.13, -1.14, 17.01], [-5.9, 3.3, 17.93], [-3.99, 4.34, 16.57], [-0.0, 2.31, 7.24], [-0.0, 6.92, 8.14], [-8.0, -2.31, 8.86], [-0.0, 0.0, 10.48], [-7.99, -2.31, 11.33], [-9.99, -1.15, 12.15], [-7.99, -2.31, 13.78], [-9.97, -1.15, 14.58], [-0.01, 0.02, 15.42], [-9.92, -1.05, 17.0], [-9.98, -3.3, 17.97], [-7.9, -2.14, 18.33], [-2.0, 5.77, 7.24], [-2.0, 3.46, 8.14], [-0.01, 4.61, 8.86], [-2.0, 3.46, 10.48], [-9.99, 1.15, 11.33], [-2.0, 5.77, 12.15], [0.0, 4.61, 13.78], [-1.96, 5.75, 14.57], [-1.93, 3.43, 15.41], [-1.84, 5.76, 17.0], [-2.06, 3.3, 17.93], [-0.08, 4.78, 18.34], [-4.01, 1.33, 30.92], [-3.98, -0.51, 31.16], [-4.04, 3.18, 31.16], [-4.01, 4.79, 29.76], [-5.88, 4.84, 29.7], [-2.14, 4.74, 29.7], [-4.01, 1.33, 28.41], [-3.96, -0.62, 28.41], [-4.05, 3.29, 28.41], [-4.01, 4.79, 27.13], [-5.93, 4.84, 26.93], [-2.08, 4.75, 26.93], [-4.01, 1.34, 25.52], [-3.94, -0.63, 25.52], [-4.08, 3.3, 25.52], [-4.01, 4.8, 23.95], [-5.85, 4.88, 24.25], [-2.17, 4.72, 24.24], [-4.01, 1.36, 22.51], [-3.97, -0.6, 22.63], [-4.06, 3.3, 22.68], [-4.01, 4.83, 21.36], [-5.94, 4.72, 21.34], [-2.07, 4.68, 21.37], [-4.01, 1.41, 20.02], [-3.98, -0.65, 19.94], [-4.01, 3.45, 19.56], [-0.68, 4.79, 30.92], [-0.65, 2.95, 31.16], [-0.71, 6.64, 31.16], [-0.68, 1.33, 29.76], [-2.55, 1.38, 29.7], [-8.8, -2.18, 29.7], [-0.68, 4.79, 28.41], [-0.63, 2.84, 28.41], [-0.73, -0.17, 28.41], [-0.68, 1.33, 27.13], [-2.6, 1.38, 26.93], [-8.74, -2.18, 26.93], [-0.68, 4.8, 25.52], [-0.61, 2.83, 25.52], [-0.75, -0.16, 25.52], [-0.75, 1.34, 24.06], [-2.69, 1.39, 24.05], [-8.84, -2.2, 24.18], [-0.68, 4.8, 22.97], [-0.62, 2.87, 22.78], [-0.79, -0.2, 22.75], [-0.62, 1.34, 21.49], [-2.5, 1.49, 21.27], [-8.71, -2.28, 21.46], [-0.67, 4.77, 20.1], [-0.57, 2.71, 19.81], [-0.64, -0.17, 20.06], [-7.34, -2.13, 30.92], [-7.31, 2.95, 31.16], [-7.37, -0.28, 31.16], [-7.34, 1.33, 29.76], [-9.21, 1.38, 29.7], [-5.47, 1.28, 29.7], [-7.34, -2.13, 28.41], [-7.29, 2.84, 28.41], [-7.38, -0.17, 28.41], [-7.34, 1.33, 27.13], [-9.26, 1.38, 26.93], [-5.41, 1.29, 26.93], [-7.34, -2.13, 25.52], [-7.27, 2.83, 25.52], [-7.4, -0.16, 25.52], [-7.26, 1.33, 24.07], [-9.16, 1.4, 24.18], [-5.32, 1.28, 24.05], [-7.34, -2.15, 22.97], [-7.27, 2.86, 22.77], [-7.33, -0.21, 22.76], [-7.4, 1.31, 21.5], [-9.3, 1.29, 21.44], [-5.52, 1.41, 21.25], [-7.37, -2.2, 20.1], [-7.43, 2.67, 19.78], [-7.44, -0.2, 20.1]], "relaxed_positions_A": [[-8.0, 2.31, 7.24], [-7.99, -0.0, 8.14], [-6.0, 1.15, 8.86], [-7.99, 0.0, 10.48], [-5.99, 1.15, 11.33], [-7.99, 2.31, 12.15], [-5.99, 1.15, 13.78], [-7.98, 2.31, 14.61], [-8.01, 0.0, 15.41], [-8.01, 2.44, 17.05], [-8.11, 0.08, 17.93], [-5.04, 1.31, 19.0], [-4.0, 2.31, 7.24], [-4.0, -0.0, 8.14], [-2.01, 1.15, 8.86], [-4.0, 0.0, 10.48], [-2.0, 1.15, 11.33], [-4.0, 2.31, 12.15], [-2.0, 1.15, 13.78], [-3.99, 2.3, 14.62], [-4.0, -0.03, 15.29], [-3.95, 2.05, 17.01], [-4.02, -0.28, 17.72], [-2.38, 1.29, 18.71], [-6.0, -1.15, 7.24], [-5.99, 3.46, 8.14], [-4.01, 4.61, 8.86], [-5.99, 3.46, 10.48], [-3.99, 4.61, 11.33], [-5.99, -1.15, 12.15], [-4.0, 4.61, 13.78], [-6.03, -1.16, 14.59], [-6.02, 3.43, 15.43], [-6.15, -1.23, 17.06], [-5.84, 3.23, 17.99], [-4.01, 4.42, 16.65], [-0.0, 2.31, 7.24], [-0.0, 6.92, 8.14], [-8.0, -2.31, 8.86], [-0.0, 0.0, 10.48], [-7.99, -2.31, 11.33], [-9.99, -1.15, 12.15], [-7.99, -2.31, 13.78], [-10.0, -1.14, 14.55], [0.02, 0.03, 15.4], [-9.99, -1.04, 16.9], [-10.02, -3.28, 17.91], [-7.94, -2.15, 18.68], [-2.0, 5.77, 7.24], [-2.0, 3.46, 8.14], [-0.01, 4.61, 8.86], [-2.0, 3.46, 10.48], [-9.99, 1.15, 11.33], [-2.0, 5.77, 12.15], [0.0, 4.61, 13.78], [-1.95, 5.79, 14.57], [-1.98, 3.47, 15.35], [-1.87, 5.79, 17.03], [-2.04, 3.42, 17.8], [1.03, 5.33, 19.03], [-3.59, 1.39, 31.06], [-3.56, -0.45, 31.29], [-3.62, 3.24, 31.29], [-3.59, 4.85, 29.9], [-5.46, 4.9, 29.84], [-1.72, 4.8, 29.83], [-3.59, 1.39, 28.55], [-3.55, -0.56, 28.54], [-3.64, 3.35, 28.54], [-3.59, 4.85, 27.27], [-5.52, 4.9, 27.07], [-1.67, 4.8, 27.07], [-3.59, 1.39, 25.65], [-3.52, -0.57, 25.65], [-3.66, 3.36, 25.65], [-3.63, 4.89, 24.04], [-5.53, 4.96, 24.25], [-1.79, 4.75, 24.38], [-3.56, 1.46, 22.66], [-3.44, -0.51, 22.75], [-3.69, 3.41, 22.73], [-3.5, 4.93, 21.43], [-5.41, 5.05, 21.5], [-1.58, 4.69, 21.65], [-3.63, 1.48, 20.2], [-3.49, -0.49, 20.02], [-3.64, 3.46, 19.76], [-0.26, 4.85, 31.06], [-0.23, 3.01, 31.29], [-0.3, 6.7, 31.29], [-0.26, 1.39, 29.9], [-2.13, 1.44, 29.84], [-8.38, -2.12, 29.83], [-0.26, 4.85, 28.55], [-0.22, 2.9, 28.54], [-0.31, -0.12, 28.54], [-0.26, 1.39, 27.27], [-2.19, 1.44, 27.07], [-8.33, -2.12, 27.07], [-0.26, 4.85, 25.65], [-0.19, 2.89, 25.65], [-0.33, -0.1, 25.65], [-0.28, 1.37, 24.29], [-2.25, 1.52, 24.17], [-8.31, -2.12, 24.22], [-0.26, 4.76, 23.16], [-0.15, 2.86, 22.95], [-0.39, -0.2, 23.02], [-0.29, 1.25, 21.79], [-2.04, 1.7, 21.34], [-8.47, -2.16, 21.41], [-0.32, 4.92, 20.14], [-0.19, 3.21, 19.36], [-0.46, -0.1, 20.18], [-6.92, -2.07, 31.06], [-6.89, 3.01, 31.29], [-6.95, -0.23, 31.29], [-6.92, 1.39, 29.9], [-8.79, 1.44, 29.84], [-5.05, 1.34, 29.83], [-6.92, -2.07, 28.55], [-6.88, 2.9, 28.54], [-6.97, -0.12, 28.54], [-6.92, 1.39, 27.27], [-8.85, 1.44, 27.07], [-5.0, 1.34, 27.07], [-6.92, -2.07, 25.65], [-6.85, 2.89, 25.65], [-6.99, -0.1, 25.65], [-6.87, 1.43, 24.1], [-8.73, 1.48, 24.36], [-4.93, 1.35, 24.17], [-6.94, -2.02, 22.76], [-6.87, 2.96, 22.83], [-7.03, -0.09, 22.82], [-7.01, 1.46, 21.55], [-8.95, 1.48, 21.58], [-5.11, 1.36, 21.46], [-6.89, -1.97, 20.29], [-6.85, 2.95, 20.11], [-7.08, -0.04, 20.06]], "largest_force_eV_per_A": 0.065}, "notes_on_the_results": {"warnings": ["The joined cell has rearranged, moving an atom of H in LaH₂ by 2.0 Å, and another search could end elsewhere.", "The crystals have begun to react or mix, and the values include that. These atoms have lost at least half of their shortest bonds to their own crystal, and are bonded to the other: 1 O of MoO₂ (from Mo to La)."]}, "run_times": ["structure search with the learned potential PET-MAD and D3 (141 atoms): 318 s on 16 vCPUs (AMD EPYC).", "r²SCAN+rVV10 relaxation of a slab in our DFT code, 4 runs (60 to 141 atoms): 23 to 1,415 s each on 16 vCPUs (AMD EPYC, Intel Xeon).", "r²SCAN+rVV10 single point of a slab in our DFT code, 3 runs (60 to 141 atoms): 34 to 351 s each on 16 vCPUs (AMD EPYC, Intel Xeon)."]}